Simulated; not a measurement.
{"subject": "β-Ga₂O₃ with I on 5.56% of the O sites (3.2×10²¹ cm⁻³)", "series": ["Dopants on 5.56% of the O sites of β-Ga₂O₃ (3.2×10²¹ cm⁻³)", "I on O in β-Ga₂O₃"], "host": {"name": "β-Ga₂O₃", "space_group": "C2/m", "conventional_vectors_ang": {"a": [12.256, 0.0, 0.005], "b": [0.0, 3.04, 0.0], "c": [-1.389, 0.0, 5.641]}, "about": "Its lattice was relaxed beforehand in our DFT code, with r²SCAN.", "conduction_edge_at": "Γ", "valence_edge_at": "a point 0.70 Å⁻¹ from Γ"}, "cell": {"about": "One neutral dopant in a periodic cell with the undoped lattice, so the dopants form an ordered array, all of them substitutional, with no pairs, clusters or compensating defects. It doesn't show whether so much can be dissolved, or how much of it would be active in a real sample. In particular, one neutral dopant can't form a negative DX centre by taking another's electron.", "formula": "Ga12O17I", "nearest_dopants_apart_ang": 5.8, "vectors_ang": [[-1.389, 0.0, 5.641], [6.128, 4.56, 0.002], [-6.128, 4.56, -0.002]]}, "structure": {"method": "r²SCAN in VASP 6.6.1 (our patched build), on a k-mesh of 4×4×4, shifted off Γ, with our own optimiser. PBEsol first relaxed 8 starts with no symmetry in a cell of 60 atoms: the dopant on each of the 3 distinct sites, and on the best one or two, with its neighbours moved out or in, with a bond broken in either of two ways, and shaken. r²SCAN then relaxed the lowest few there, each with the symmetry that it nearly had, and the best once more with no symmetry and a bond stretched. The lowest, and up to three others that might be lower at this concentration, were then relaxed in this cell. A form with less symmetry is taken only if it's lower by about 0.03 eV. In r²SCAN, a dopant whose valence differs from the replaced atom's began with a moment, and unless one is given lost it, or was lower without it. A hybrid's own relaxation, which wasn't run, might trap a carrier that this leaves free.", "site": "O 4i, beside 3 Ga (1 of them tetrahedral)", "point_group": "m", "keeps_the_site's_symmetry": true, "dopant's_move_ang": 0.6, "bonds_ang": ["Ga 2.508", "Ga 2.508", "Ga 2.643"], "the_replaced_atom's_bonds_ang": ["Ga 1.836", "Ga 1.945", "Ga 1.945"], "atoms_near_the_dopant_ang": ["I 0.000 0.000 0.000", "Ga -0.744 1.673 1.713", "Ga -0.744 -1.673 1.713", "Ga -1.230 0.000 -2.340", "O 2.171 1.542 -0.779", "O 2.171 -1.542 -0.779", "O 0.568 0.000 -2.808"]}, "lattice_strain": {"method": "r²SCAN in VASP 6.6.1 (our patched build): the doped cell's stress, less the undoped cell's and corrected for the plane waves' cutoff and the forces left on its atoms, over the host's stiffness. This is the strain that would free the cell, to first order, averaged over the dopant's orientations. It includes the free carriers' own effect. The bands below are at the undoped lattice, and the gap's further change is the undoped host's under this strain, in r²SCAN.", "known_error": "Against measured lattices, for 17 dopants in Si, Ge, diamond, GaAs, GaSb and two oxides, the median error in the strain over the dopants' density was 0.25 Å³, or 9%, with every sign right, which passed our check. In those oxides, Nb's in SrTiO₃ was 1% too large, and Sn's in In₂O₃ 37% too small. It has no layered host.", "mean_linear_strain_percent": 2.733, "by_axis_percent": {"along a": 2.931, "along b": 2.195, "normal to a and b": 3.072}, "linear_strain_over_the_dopants'_density_ang3": 8.62, "gap's_further_change_eV": -0.663}, "bands": {"method": "Each method is a self-consistent run in VASP 6.6.1 (our patched build) on the structure above, with a Gaussian smearing of 0.08 eV and no spin–orbit coupling. Our own script unfolds its orbitals by projecting them on the host's Bloch states. A doped cell's band edge is where most of the weight of the host's edge state has gone, so the dopant's own states may lie in the gap beyond it. Where the dopant splits degenerate states, an edge or valley is the mean of those that fold onto one k-point of the cell. Changes are from the same cell with no dopant, and an edge's own shift is against the mean potential at the cores of the host's atoms beyond the dopant's neighbours. A share on an atom is that of the weight within all the atoms' spheres. Carriers count as free where over half of their orbital (or 35%, if that gives a whole number of them) lies on the host's few states nearest the edge, or nearly all on its nearest dozen, and the edge itself holds some. Two filled orbitals that share one such state evenly count as one. The plane waves reach 430 eV, with the PAW files Ga_d_GW, I_GW and O_GW. The undoped host's Fermi surface for that many carriers comes from fine k-meshes of its primitive cell, in the same method, at 0 K, and gives the rigid bands' values. The unfolded band's shift and slope at one pair of k-points then give the values with the dopant, and those with the same carriers in a uniform background in its place. Those points lie away from the array's Bragg planes, on HSE06's surface for the nearest of 0.5, 1, 2 or 3 carriers in the cell. An ordered array also slows an orbital just by mixing in the host's states that it folds nearby, as a random alloy wouldn't. So the slope is divided by that which the same mixture of up to 14 of the nearest would have in the rigid bands. The Fermi level and the edges keep the array's repulsion between those states, except among nearly level ones, whose mean is taken. The optical mass is ne²/ε₀ωp², with ωp unscreened, so a measured plasma edge lies lower by about √ε∞. It has no enhancement by phonons. None of these functionals has the carriers' dynamical screening, which narrows a real doped crystal's gap, and only the hybrid has part of their exchange. The absorption edge is the lowest vertical transition that the carriers don't block, whether or not it's allowed, with no excitons or band tails. The band that holds no carriers is taken to shift as its edge does. The array folds host states near the conduction edge onto each other, and the dopant's self-consistent potential mixes them. The scattering potential is the root-mean-square matrix element between those that first become nearly level, about 1.74 eV from the edge and 0.87 Å⁻¹ apart, times the cell's volume. Where a second band is nearly level at the same wavevector, the mean includes the element with it too, which may be zero by symmetry. In the Born approximation the rate of scattering between them goes as its square. It isn't a mobility, and says nothing of scattering between other states. It's left out where the dopant mixes them strongly with further levels. Levels are from the doped cell's valence edge, and their ranges are over the k-points that were run. The dopant's own are the states with over a quarter of their weight on it, within the energies that were looked at. For these levels, an edge that isn't well defined is taken as the undoped cell's, aligned by the potential at the cores, or, in a cell with no free carriers or partly filled band, as its lowest empty level, if that is higher.", "known_error": "The masses missed our check against measured plasma energies: for 10 pairs of host and dopant, HSE06's median error was 32%, and the meta-GGAs' 19 to 34%. In HSE06, Mo in In₂O₃ got no mass, and counts as a miss. P in Ge was within 1%, Sn in In₂O₃ about 10% too light, C in GaAs 45% too heavy, and Nb in SrTiO₃ 65% too light. Two labs' masses for Al in ZnO themselves differ by a factor of 1.8. The rise of the absorption edge, or of the Fermi level over the valence edge, missed our check: for 10 donors in oxides and GaN, HSE06's was always above the measured one, by a median of 0.24 eV, or 82%, and the meta-GGAs' by 0.23 to 0.29 eV. It had the right order in 39 of the 41 pairs of one lab's samples that differ by over 0.05 eV. The gap's narrowing by carriers missed our check: for Si in β-Ga₂O₃ and Zn in GaAs, HSE06 gave only about 12% of that inferred from measurements, and the meta-GGAs about 5%. In our tests on F in ZnO and Al in Si, a cutoff of 620 eV with finer grids moved the meta-GGAs' change of gap, Fermi level and mass by at most 1%. For Al in 54 atoms of Si, a finer k-mesh moved HSE06's by 3%, 1% and under 1%. The array's shape matters. For 147 dopants in two shapes of cell, scaled to one concentration, r²SCAN's change of gap differed by a median of 0.012 eV (28% of it), and for one in ten by over 0.04 eV, or more than its own size. Between two shapes of cell, for 120 donors and acceptors in r²SCAN, the dopant's effect on the Fermi level differed by a median of 0.006 eV (2% of its depth), and for one in ten by over 0.04 eV (9%). Its effect on the mass differed by under 4% of the mass for nine in ten.", "HSE06, a screened hybrid": {"k_mesh": "3×3×3, through Γ", "spin": "It was run without spin.", "outcome": "Each dopant gives 1 free electron to the host's conduction band, or 3.2×10²¹ cm⁻³.", "undoped_gap_eV": 4.151, "conduction_edge": {"shift_eV": -0.242, "weight_kept_percent": 84, "on_the_dopant_percent": 2.5}, "valence_edge": {"note": "It isn't well defined, since the dopant spreads its weight over levels that lie well apart.", "split_between": [{"shift_eV": -0.262, "weight_percent": 53}, {"shift_eV": 1.293, "weight_percent": 23}]}, "free_electrons": {"with_the_dopant": {"fermi_level_above_the_conduction_edge_eV": 1.818, "optical_mass_in_electron_masses": 0.591, "unscreened_plasma_energy_eV": 2.72}, "undoped_in_a_uniform_background": {"gap_change_eV": -0.297, "fermi_level_above_the_conduction_edge_eV": 2.039, "absorption_edge's_rise_eV": 1.765, "optical_mass_in_electron_masses": 0.538, "unscreened_plasma_energy_eV": 2.85}, "undoped_with_rigid_bands": {"fermi_level_above_the_conduction_edge_eV": 1.933, "absorption_edge's_rise_eV": 1.955, "optical_mass_in_electron_masses": 0.563, "optical_mass_by_axis": {"along a": 0.589, "along b": 0.556, "normal to a and b": 0.545}, "unscreened_plasma_energy_eV": 2.79, "states_at_the_fermi_level_per_eV_cm3": 3.4e+21}}, "band_at_the_fermi_surface": {"slope_over_the_undoped_band's": 0.95, "with_only_the_seven_nearest_put_down_to_the_array": 0.88, "with_the_array's_own_slowing": 0.78, "weight_kept_percent": 64, "on_the_dopant_percent": 2.3, "mostly_in_its_shell": "p", "on_the_replaced_atom_when_undoped_percent": 3.2}, "scattering_potential_for_electrons_eV_ang3": 86.0, "impurity_bands_in_the_gap": [{"range_at_its_few_k_points_eV": [0.06, 0.87], "on_the_dopant_percent": 42, "on_its_neighbours_percent": 7, "can_hold_electrons": 2}, {"range_at_its_few_k_points_eV": [0.64, 1.15], "on_the_dopant_percent": 42, "on_its_neighbours_percent": 6, "can_hold_electrons": 2}, {"range_at_its_few_k_points_eV": [1.13, 1.49], "on_the_dopant_percent": 48, "on_its_neighbours_percent": 3, "can_hold_electrons": 2}], "dopant's_own_levels": [{"shell": "p", "range_at_its_few_k_points_eV": [0.06, 1.49], "on_the_dopant_percent": 44}], "energies_looked_at_eV": [-1.2, 7.4], "notes": ["The mass with the dopant is rough, and may change much with the cell, since the band keeps only 64% of its weight at the sampled k-points.", "Its k-mesh is too coarse to give a wide band's mean level or filling, and may part one such band into several entries."]}, "r²SCAN, a meta-GGA": {"k_mesh": "6×6×6, shifted off Γ", "spin": "It was run without spin.", "outcome": "Each dopant gives 1 free electron to the host's conduction band, or 3.2×10²¹ cm⁻³.", "undoped_gap_eV": 2.965, "conduction_edge": {"shift_eV": 0.026, "weight_kept_percent": 84, "on_the_dopant_percent": 2.5}, "valence_edge": {"note": "It isn't well defined, since the dopant spreads its weight over levels that lie well apart.", "split_between": [{"shift_eV": -0.269, "weight_percent": 47}, {"shift_eV": 1.016, "weight_percent": 27}]}, "free_electrons": {"with_the_dopant": {"fermi_level_above_the_conduction_edge_eV": 1.702, "optical_mass_in_electron_masses": 0.659, "unscreened_plasma_energy_eV": 2.58}, "undoped_in_a_uniform_background": {"gap_change_eV": -0.043, "fermi_level_above_the_conduction_edge_eV": 1.909, "absorption_edge's_rise_eV": 1.877, "optical_mass_in_electron_masses": 0.59, "unscreened_plasma_energy_eV": 2.72}, "undoped_with_rigid_bands": {"fermi_level_above_the_conduction_edge_eV": 1.895, "absorption_edge's_rise_eV": 1.907, "optical_mass_in_electron_masses": 0.592, "optical_mass_by_axis": {"along a": 0.623, "along b": 0.583, "normal to a and b": 0.573}, "unscreened_plasma_energy_eV": 2.72, "states_at_the_fermi_level_per_eV_cm3": 3.6e+21}, "rigid_bands'_change_with_spin_orbit_coupling": {"fermi_level's_depth_eV": 0.0, "optical_mass_percent": 0}}, "band_at_the_fermi_surface": {"slope_over_the_undoped_band's": 0.9, "with_only_the_seven_nearest_put_down_to_the_array": 0.83, "with_the_array's_own_slowing": 0.74, "weight_kept_percent": 64, "on_the_dopant_percent": 2.3, "mostly_in_its_shell": "p", "on_the_replaced_atom_when_undoped_percent": 3.3}, "scattering_potential_for_electrons_eV_ang3": 69.0, "impurity_bands_in_the_gap": [{"mean_eV": 0.18, "range_eV": [-0.36, 0.6], "filled_percent": 100, "on_the_dopant_percent": 33, "on_its_neighbours_percent": 6, "can_hold_electrons": 2}, {"mean_eV": 0.54, "range_eV": [0.36, 0.85], "filled_percent": 100, "on_the_dopant_percent": 37, "on_its_neighbours_percent": 5, "can_hold_electrons": 2}, {"mean_eV": 0.99, "range_eV": [0.83, 1.16], "filled_percent": 100, "on_the_dopant_percent": 44, "on_its_neighbours_percent": 4, "can_hold_electrons": 2}], "dopant's_own_levels": [{"shell": "p", "lies": "in the gap", "mean_eV": 0.64, "range_eV": [-0.03, 1.1], "filled_percent": 100, "on_the_dopant_percent": 39}], "energies_looked_at_eV": [-1.2, 6.5], "notes": ["The mass with the dopant is rough, and may change much with the cell, since the band keeps only 64% of its weight at the sampled k-points."]}, "TASK, a meta-GGA made for band gaps": {"k_mesh": "6×6×6, shifted off Γ", "spin": "It was run without spin.", "outcome": "Each dopant gives 1 free electron to the host's conduction band, or 3.2×10²¹ cm⁻³.", "undoped_gap_eV": 4.06, "conduction_edge": {"shift_eV": -0.103, "weight_kept_percent": 83, "on_the_dopant_percent": 2.1}, "valence_edge": {"note": "It isn't well defined, since the dopant spreads its weight over levels that lie well apart.", "split_between": [{"shift_eV": -0.277, "weight_percent": 48}, {"shift_eV": 1.108, "weight_percent": 26}]}, "free_electrons": {"with_the_dopant": {"fermi_level_above_the_conduction_edge_eV": 1.581, "optical_mass_in_electron_masses": 0.683, "unscreened_plasma_energy_eV": 2.53}, "undoped_in_a_uniform_background": {"gap_change_eV": -0.112, "fermi_level_above_the_conduction_edge_eV": 1.837, "absorption_edge's_rise_eV": 1.73, "optical_mass_in_electron_masses": 0.592, "unscreened_plasma_energy_eV": 2.72}, "undoped_with_rigid_bands": {"fermi_level_above_the_conduction_edge_eV": 1.813, "absorption_edge's_rise_eV": 1.818, "optical_mass_in_electron_masses": 0.596, "optical_mass_by_axis": {"along a": 0.646, "along b": 0.576, "normal to a and b": 0.571}, "unscreened_plasma_energy_eV": 2.71, "states_at_the_fermi_level_per_eV_cm3": 3.6e+21}}, "band_at_the_fermi_surface": {"slope_over_the_undoped_band's": 0.87, "with_only_the_seven_nearest_put_down_to_the_array": 0.8, "with_the_array's_own_slowing": 0.68, "weight_kept_percent": 60, "on_the_dopant_percent": 1.9, "mostly_in_its_shell": "p", "on_the_replaced_atom_when_undoped_percent": 3.0}, "scattering_potential_for_electrons_eV_ang3": 86.0, "impurity_bands_in_the_gap": [{"mean_eV": 0.25, "range_eV": [-0.35, 0.68], "filled_percent": 100, "on_the_dopant_percent": 34, "on_its_neighbours_percent": 6, "can_hold_electrons": 2}, {"mean_eV": 0.62, "range_eV": [0.42, 0.94], "filled_percent": 100, "on_the_dopant_percent": 38, "on_its_neighbours_percent": 5, "can_hold_electrons": 2}, {"mean_eV": 1.09, "range_eV": [0.94, 1.28], "filled_percent": 100, "on_the_dopant_percent": 44, "on_its_neighbours_percent": 3, "can_hold_electrons": 2}], "dopant's_own_levels": [{"shell": "p", "lies": "in the gap", "mean_eV": 0.71, "range_eV": [-0.17, 1.22], "filled_percent": 100, "on_the_dopant_percent": 40}], "energies_looked_at_eV": [-1.2, 7.5], "notes": ["The mass with the dopant is rough, and may change much with the cell, since the band keeps only 60% of its weight at the sampled k-points."]}, "LAK, a meta-GGA made for gaps and bonding": {"k_mesh": "6×6×6, shifted off Γ", "spin": "It was run without spin.", "outcome": "Each dopant gives 1 free electron to the host's conduction band, or 3.2×10²¹ cm⁻³.", "undoped_gap_eV": 3.246, "conduction_edge": {"shift_eV": 0.05, "weight_kept_percent": 84, "on_the_dopant_percent": 2.3}, "valence_edge": {"note": "It isn't well defined, since the dopant spreads its weight over levels that lie well apart.", "split_between": [{"shift_eV": -0.27, "weight_percent": 48}, {"shift_eV": 1.019, "weight_percent": 27}]}, "free_electrons": {"with_the_dopant": {"fermi_level_above_the_conduction_edge_eV": 1.675, "optical_mass_in_electron_masses": 0.651, "unscreened_plasma_energy_eV": 2.59}, "undoped_in_a_uniform_background": {"gap_change_eV": -0.023, "fermi_level_above_the_conduction_edge_eV": 1.889, "absorption_edge's_rise_eV": 1.876, "optical_mass_in_electron_masses": 0.584, "unscreened_plasma_energy_eV": 2.74}, "undoped_with_rigid_bands": {"fermi_level_above_the_conduction_edge_eV": 1.88, "absorption_edge's_rise_eV": 1.889, "optical_mass_in_electron_masses": 0.585, "optical_mass_by_axis": {"along a": 0.612, "along b": 0.577, "normal to a and b": 0.569}, "unscreened_plasma_energy_eV": 2.73, "states_at_the_fermi_level_per_eV_cm3": 3.6e+21}}, "band_at_the_fermi_surface": {"slope_over_the_undoped_band's": 0.9, "with_only_the_seven_nearest_put_down_to_the_array": 0.83, "with_the_array's_own_slowing": 0.73, "weight_kept_percent": 64, "on_the_dopant_percent": 2.2, "mostly_in_its_shell": "p", "on_the_replaced_atom_when_undoped_percent": 3.2}, "scattering_potential_for_electrons_eV_ang3": 72.0, "impurity_bands_in_the_gap": [{"mean_eV": 0.19, "range_eV": [-0.36, 0.61], "filled_percent": 100, "on_the_dopant_percent": 33, "on_its_neighbours_percent": 6, "can_hold_electrons": 2}, {"mean_eV": 0.54, "range_eV": [0.37, 0.85], "filled_percent": 100, "on_the_dopant_percent": 37, "on_its_neighbours_percent": 5, "can_hold_electrons": 2}, {"mean_eV": 1.0, "range_eV": [0.85, 1.17], "filled_percent": 100, "on_the_dopant_percent": 44, "on_its_neighbours_percent": 4, "can_hold_electrons": 2}], "dopant's_own_levels": [{"shell": "p", "lies": "in the gap", "mean_eV": 0.64, "range_eV": [-0.13, 1.12], "filled_percent": 100, "on_the_dopant_percent": 39}], "energies_looked_at_eV": [-1.2, 6.8], "notes": ["The mass with the dopant is rough, and may change much with the cell, since the band keeps only 64% of its weight at the sampled k-points."]}, "agreement": "The methods agree on the number of free carriers. Against the rigid bands', the optical mass changes by no more than 8% in HSE06, and rises in r²SCAN, TASK and LAK. That difference may be due to the correction for the array, rather than to the functionals."}, "run_times": ["PBEsol relaxation of a doped cell in VASP, 8 runs (60 atoms): 271 to 610 s each on 8 vCPUs (AMD EPYC).", "r²SCAN relaxation of a doped cell in VASP, 2 runs (60 atoms): 2,003 to 6,081 s each on 32 vCPUs (AMD EPYC, Intel Xeon).", "r²SCAN relaxation of a doped cell in VASP (30 atoms): 1,469 s on 16 vCPUs (AMD EPYC).", "r²SCAN bands of the doped cell in VASP (30 atoms): 718 s on 16 vCPUs (AMD EPYC).", "r²SCAN stress of the doped cell in VASP (30 atoms): 1,323 s on 16 vCPUs (AMD EPYC).", "r²SCAN stress of the undoped cell in VASP (30 atoms): 1,010 s on 16 vCPUs (AMD EPYC).", "r²SCAN bands of the undoped cell in VASP (30 atoms): 907 s on 16 vCPUs (AMD EPYC).", "r²SCAN bands of the undoped cell with carriers in a uniform background in VASP (30 atoms): 918 s on 16 vCPUs (AMD EPYC).", "TASK bands of the doped cell in VASP (30 atoms): 1,280 s on 16 vCPUs (AMD EPYC).", "TASK bands of the undoped cell in VASP (30 atoms): 1,101 s on 16 vCPUs (AMD EPYC).", "TASK bands of the undoped cell with carriers in a uniform background in VASP (30 atoms): 1,721 s on 16 vCPUs (AMD EPYC).", "LAK bands of the doped cell in VASP (30 atoms): 884 s on 16 vCPUs (AMD EPYC).", "LAK bands of the undoped cell in VASP (30 atoms): 1,104 s on 16 vCPUs (AMD EPYC).", "LAK bands of the undoped cell with carriers in a uniform background in VASP (30 atoms): 775 s on 16 vCPUs (AMD EPYC).", "HSE06 bands of the doped cell in VASP (30 atoms): 3,330 s on 32 vCPUs (AMD EPYC).", "HSE06 bands of the undoped cell in VASP (30 atoms): 2,550 s on 32 vCPUs (AMD EPYC).", "HSE06 bands of the undoped cell with carriers in a uniform background in VASP (30 atoms): 2,857 s on 32 vCPUs (AMD EPYC)."]}